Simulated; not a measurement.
{"formula": "CaS3O10", "space_group": "P2_1/c", "property": "point defect", "of": {"defect": "Ca vacancy"}, "method": {"name": "HSE06 supercell at one k-point, with the atoms held where r²SCAN left them after a search in PBEsol, and corrected for its size", "program": "VASP 6.6.1, with our DFT code for the band gap and the permittivities, and pydefect 0.10.1 for the correction", "known_error": "This sort of defect wasn't checked systematically, but donors' levels deeper than 0.1 eV were 0.3 eV from measured ones on average, and anion vacancies' 0.5 eV; it binds localised holes less deeply than our study in r²SCAN, by up to 2 eV in the widest gaps."}, "notes": ["Charges from +2 to −2 were calculated, in a supercell of 112 atoms whose images lie 12.4 Å apart. There, at one mean-value k-point, away from Γ, VASP relaxed 55 defect structures with PBEsol, and then, with r²SCAN, the best at each charge that the defect held. A relaxation stops, often at its first step in the second functional, once it is predicted to gain under 4 meV more in the first or 8 meV in the second, and that gain is counted. One that runs out of steps may have up to 50 meV left. The size correction (after Kumagai and Oba) uses a static permittivity of 5.3 to 6.1 by axis.", "Only the nearest neighbours are listed, so longer bonds may be left out.", "The remaining notes are on the crystal's structure and ground state.", "The gap in r²SCAN is typically 20 to 30% too narrow, by our tests."], "caution": "Some of these results are doubtful; see the notes after them.", "structure": {"cell": {"a": 8.425, "b": 9.075, "c": 12.935, "beta": 128.83}, "sites": [["Ca", "4e", 0.2259, 0.2253, 0.0228], ["S", "4e", 0.0556, 0.0763, 0.2128], ["S", "4e", 0.2961, 0.612, 0.1388], ["S", "4e", 0.3533, 0.6645, 0.502], ["O", "4e", 0.0078, 0.5759, 0.6728], ["O", "4e", 0.0918, 0.6552, 0.0795], ["O", "4e", 0.1182, 0.1609, 0.1497], ["O", "4e", 0.1646, 0.1045, 0.3511], ["O", "4e", 0.1784, 0.6497, 0.3488], ["O", "4e", 0.3196, 0.5644, 0.5716], ["O", "4e", 0.328, 0.0423, 0.6338], ["O", "4e", 0.3299, 0.6721, 0.0273], ["O", "4e", 0.4526, 0.6863, 0.26], ["O", "4e", 0.4608, 0.1578, 0.9793]], "relaxed_in": "r²SCAN", "starting_structure": "a calculated one from the Materials Project"}, "values": {"host_band_gap_eV": 7.28, "stable_charges": [0, -1, -2], "transition_levels": [{"charges": "0/-1", "above_valence_band_eV": 1.21, "below_conduction_band_eV": 6.07}, {"charges": "-1/-2", "above_valence_band_eV": 1.6, "below_conduction_band_eV": 5.68}]}, "ground_state": {"method": "r²SCAN", "program": "our DFT code", "energy_above_hull_meV_per_atom": 0, "magnetic_order": "none"}, "notes_on_the_results": {"notes": ["VASP then ran HSE06 on three of the defect's structures and on the perfect cell, with the atoms held. Those are the states that were stable in r²SCAN or might become so, and the hybrid hasn't tested any other charge. The valence-band top is the perfect cell's highest level, moved by r²SCAN's step from its k-point to the true top, and the gap of 7.3 eV is HSE06's by our DFT code.", "As the Fermi level rises through the gap, the defect's charge goes from 0 to −1, then −2. (0/−1) lies 1.21 eV above the valence-band top and 6.07 eV below the conduction-band bottom. (−1/−2) lies 1.60 eV above the valence-band top and 5.68 eV below the conduction-band bottom. No positive state was found to be stable in the gap.", "Counting from the valence-band top, the study from r²SCAN's energies, in the same gap, has (0/−1) not settled; (−1/−2) at 2.87 eV. That study's energy at a charge of −1 isn't plain r²SCAN's, whose self-interaction tends to spread a carrier. The trapped hole's energy is taken from its orbital, as calculated in the same structure without that carrier.", "At a charge of −2, its 8 nearest O (at first 2.38 to 2.70 Å away) move by 0.1 to 0.3 Å outwards. At a charge of −1, with one unpaired electron and 63% of the atoms' spin on one O, its 8 nearest O (at first 2.38 to 2.70 Å away) move by up to 0.3 Å outwards. At a charge of 0, one O atom nearby moves 1.6 Å, and then has 1 O at 1.48 Å and 1 S at 1.63 Å, while 3 other O atoms move 0.9 to 1.5 Å.", "At a charge of 0, HSE06 leaves a force of 1.6 eV/Å, net of any in the perfect cell, on an atom, so that state might gain up to some tenths of an eV by relaxing. With self-interaction taken out, the study in r²SCAN traps a hole 2.87 eV from the valence-band top, at a charge of −1. Methods can differ by half an eV or more on such a carrier, even on one structure.", "At a charge of +2 and 0 at least one starting structure didn't settle, or rearranged the whole cell, and is left out. At a charge of 0 or above, the vacancy's holes can bond the anions around it in many ways. So further starting structures brought those anions together, or moved one towards the empty site. The most promising new structures, if any, were also relaxed in r²SCAN, and count where it finds them clearly lower. A still lower one isn't ruled out.", "HSE06 often makes so wide a gap too narrow, by a few tenths of an eV or, in the widest, by over 2 eV, so levels may lie further from one edge or both than is given, and one just inside the true gap may be missed."]}, "run_times": {"this_property": ["Our DFT code, r²SCAN single point (56 atoms, 12 k-points): 20 s on 4 vCPUs (Intel Xeon 6975P-C).", "Our DFT code, HSE06 single point with band energies (56 atoms, 8 k-points, bands at 1 k-point): 3.1 min on 32 vCPUs (AMD EPYC).", "Our DFT code, r²SCAN single point with band energies (56 atoms, 36 k-points, bands at 4 k-points): 16 s on 16 vCPUs (AMD EPYC).", "Our DFT code, r²SCAN DFPT Γ-point phonons, permittivity and Born charges with their ground state (56 atoms, 12 k-points, further k-points of its own for the field's response): 3.6 min on 16 vCPUs (AMD EPYC).", "pydefect, finite-size charge corrections, 41 runs: 2 to 3 s each on 4 vCPUs, summing to 89 s.", "Its runs, timed or not, include those on the perfect crystal, and the semilocal search for the defect's structures."]}}